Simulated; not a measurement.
{"formula": "Mn3GeI8", "space_group": "R-3m", "property": "altermagnetism and spin splitting", "method": {"name": "r²SCAN+U+rVV10 (U = 1.7 eV on Mn)", "program": "dft", "known_error": "Its classing of a given order agreed with a second analysis for all 137 antiferromagnets in our tests, so it is as sure as the calculated order and structure."}, "notes": ["These values belong to the calculated collinear order, which may well not be the real one, and another order would have others.", "The values leave out spin–orbit coupling.", "The remaining notes are on the crystal's structure and ground state.", "In our tests on five chlorides and bromides, the gap in r²SCAN with a U was up to 1.5 eV too narrow.", "r²SCAN+U+rVV10 can choose the wrong magnetic order, or give one to a crystal that really has none."], "values": {"is_altermagnet": false, "largest_spin_moment_within_a_sphere_μB": 4.63}, "structure": {"cell": {"a": 8.335, "c": 20.613}, "sites": [["Mn", "9d", 0.5, 0, 0.5], ["Ge", "3b", 0, 0, 0.5], ["I", "6c", 0, 0, 0.2472], ["I", "18h", 0.1634, 0.8366, 0.0847]], "relaxed_in": "r²SCAN+U+rVV10 (U = 1.7 eV on Mn)", "starting_structure": "a calculated one from the Alexandria database"}, "ground_state": {"method": "r²SCAN+U+rVV10", "program": "dft", "energy_above_hull_meV_per_atom": 2, "magnetic_order": "antiferromagnetic"}, "notes_on_the_results": {"notes": ["In the calculated order, spins are parallel out to 7.22 Å, and opposed in all of the Mn–Mn pairs at 7.28 Å and in none at 8.34 Å. The real crystal's pattern can be another.", "It isn't an altermagnet, since a translation takes one spin's atoms to the other's, which makes the two spins' bands the same at every k-point. None of the orders that were searched is one.", "The remaining notes are on the crystal's structure and ground state.", "The crystal's relaxation began in space group C2/m with 12 atoms in the primitive cell, and ended within 0.03 Å of the higher symmetry of space group R-3m."]}}